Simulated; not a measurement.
{"formula": "Ti6C5", "space_group": "C2/m", "property": "surface energy and work function", "of": {"face": "(1 3 1)", "termination": "Ti6C5, with Ti6C5 at 2.16 Å beneath it as cut"}, "method": {"name": "r²SCAN on a slab", "program": "dft", "known_error": "In our r²SCAN tests, work functions were 0.2 eV too low on average and up to 0.7 (37 faces of 16 crystals), and five elements' mean surface energies within 21% of measurement; compounds' are untested."}, "notes": ["The surface stress is rough: in our test on one face of a metal, it went from 0.8 to 1.9 N/m with the mesh and the thickness.", "The cut breaks 42.5 Ti–Ti (2.97 to 3.23 Å) and 17.7 Ti–C (2.07 to 2.19 Å) bonds per nm², for the two new faces together.", "The slab is bare and stoichiometric. A learned potential (PET-OMat) chose its cut and starting positions, from which r²SCAN relaxed it. A reconstruction may have been missed, and no other thickness was tried."], "structure": {"cell": {"a": 5.316, "b": 9.181, "c": 5.313, "beta": 109.61}, "sites": [["Ti", "4i", 0.2369, 0, 0.7637], ["Ti", "8j", 0.2389, 0.1755, 0.2455], ["C", "2a", 0, 0, 0], ["C", "4g", 0, 0.3333, 0], ["C", "4h", 0, 0.1667, 0.5]], "relaxed_in": "r²SCAN", "starting_structure": "a calculated one, made by putting other elements into a structure from the Materials Project or the Crystallography Open Database and relaxing it with the learned potential PET-OMat", "slab": {"atoms": 55, "thickness_A": 10.8, "surface_cell": {"a": 6.85, "b": 8.69, "gamma": 71.5}}}, "values": {"surface_energy_J_per_m2": 1.99, "work_function_eV": 3.95, "tensile_surface_stress_averaged_over_directions_N_per_m": 3.0, "outer_atoms_move_out_from_slab_middle_A": {"Ti": -0.08, "C": 0.03}}, "ground_state": {"method": "r²SCAN", "program": "dft", "energy_above_hull_meV_per_atom": 0, "magnetic_order": "none"}, "run_times": {"this_property": ["The learned potential PET-OMat, first guess at the structure, which DFT may not use (11 atoms): 9 s on 4 vCPUs (Intel Xeon).", "The learned potential PET-OMat, screening and relaxations of candidate slabs, 3 runs (at most 112 atoms): from 41 s (1 face) to 5.3 min (17 faces) on 16 vCPUs, summing to 6.7 min.", "r²SCAN relaxation in a fixed cell, 2 runs (55 atoms, cell with vacuum, 4 steps): 40 s (30 k-points) and 42 s (24 k-points) on 16 vCPUs (AMD EPYC).", "r²SCAN single point, 2 runs: 47 s (11 atoms, 1,680 k-points) and 73 s (55 atoms, 56 k-points, cell with vacuum) on 16 vCPUs (AMD EPYC).", "r²SCAN single point, 2 runs: 1.8 min (55 atoms, 54 k-points, cell with vacuum) and 1.8 min (11 atoms, 1,620 k-points) on 4 vCPUs.", "r²SCAN relaxation in a fixed cell (33 atoms, 49 k-points, cell with vacuum, 4 steps): 34 s on 16 vCPUs (AMD EPYC).", "r²SCAN single point, 2 runs: 19 s (11 atoms, 1,573 k-points) and 44 s (33 atoms, 121 k-points, cell with vacuum) on 16 vCPUs (AMD EPYC).", "Together these used 3.4 vCPU-hours.", "These runs were for 3 cuts of its faces together."]}}